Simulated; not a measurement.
{"formula": "SrNH", "space_group": "Pnma", "property": "point defect", "of": {"defect": "Ba on Sr's site"}, "method": {"name": "HSE06 supercell at one k-point, with the atoms held where r²SCAN left them after a search in PBEsol, and corrected for its size", "program": "VASP 6.6.1, with our DFT code for the band gap and the permittivities, and pydefect 0.10.1 for the correction", "known_error": "This sort of defect wasn't checked systematically, but donors' levels deeper than 0.1 eV were 0.3 eV from measured ones on average, and anion vacancies' 0.5 eV; it binds localised holes less deeply than our study in r²SCAN, by up to 2 eV in the widest gaps."}, "notes": ["Charges from +2 to −2 were calculated, in a supercell of 72 atoms whose images lie 10.2 Å apart. There, at one mean-value k-point, away from Γ, VASP relaxed 17 defect structures with PBEsol, and then, with r²SCAN, the best at each charge that the defect held. A relaxation stops, often at its first step in the second functional, once it is predicted to gain under 4 meV more in the first or 8 meV in the second, and that gain is counted. One that runs out of steps may have up to 50 meV left. The size correction (after Kumagai and Oba) uses a static permittivity of 18 to 45 by axis.", "An electron that might trap itself beside it wasn't sought. Only the nearest neighbours are listed, so longer bonds may be left out.", "The remaining notes are on the crystal's structure and ground state.", "The gap in r²SCAN is typically 20 to 30% too narrow, by our tests."], "caution": "Some of these results are doubtful; see the notes after them.", "values": {"host_band_gap_eV": 3.17, "stable_charges": [0], "transition_levels": []}, "structure": {"cell": {"a": 7.535, "b": 3.945, "c": 5.6}, "sites": [["Sr", "4c", 0.1472, 0.25, 0.1918], ["N", "4c", 0.1156, 0.25, 0.7371], ["H", "4c", 0.018, 0.25, 0.6084]], "relaxed_in": "r²SCAN", "starting_structure": "a calculated one from the Materials Project"}, "ground_state": {"method": "r²SCAN", "program": "our DFT code", "energy_above_hull_meV_per_atom": 0, "magnetic_order": "none"}, "notes_on_the_results": {"notes": ["VASP then ran HSE06 on three of the defect's structures and on the perfect cell, with the atoms held. Those are the states that were stable in r²SCAN or might become so, and the hybrid hasn't tested any other charge. The valence-band top is the perfect cell's highest level, moved by r²SCAN's step from its k-point to the true top, and the gap of 3.2 eV is HSE06's by our DFT code.", "The defect is neutral at every Fermi level, with no level found in the gap. No positive state was found to be stable in the gap (though the crossing (+1/0) lies only 0.11 eV inside the valence band). No negative state was found to be stable in the gap.", "Counting from the valence-band top, the study from r²SCAN's energies, in the same gap, has (+1/0) at 0.23 eV. That study's energy at a charge of +1 isn't plain r²SCAN's, whose self-interaction tends to spread a carrier. The trapped hole's energy is taken from its orbital, as calculated in the same structure without that carrier.", "At a charge of 0, it has 4 H at 2.60 to 3.15 Å and 6 N at 2.66 to 3.16 Å, where Sr had 4 H at 2.53 to 3.26 Å and 6 N at 2.56 to 3.06 Å.", "At a charge of +2, HSE06 leaves a force of 1.1 eV/Å, net of any in the perfect cell, on an atom of a localised state that misses being stable by 0.13 eV, so that state might gain up to some tenths of an eV by relaxing.", "HSE06 often makes so wide a gap too narrow, by a few tenths of an eV or, in the widest, by over 2 eV, so levels may lie further from one edge or both than is given, and one just inside the true gap may be missed.", "The remaining notes are on the crystal's structure and ground state.", "Learned potentials relaxed some other structures of this formula and put them higher, and DFT didn't calculate them, so one may still be lower."]}, "run_times": {"this_property": ["Our DFT code, r²SCAN single point (12 atoms, 48 k-points): 6 s on 4 vCPUs (Intel Xeon).", "Our DFT code, HSE06 single point with band energies (12 atoms, 64 k-points, bands at 1 k-point): 32 s on 16 vCPUs (AMD EPYC).", "Our DFT code, r²SCAN single point with band energies (12 atoms, 108 k-points, bands at 4 k-points): 8 s on 4 vCPUs (Intel Xeon).", "Our DFT code, r²SCAN DFPT Γ-point phonons, permittivity and Born charges with their ground state (12 atoms, 96 k-points, further k-points of its own for the field's response): 24 s on 16 vCPUs (AMD EPYC).", "pydefect, finite-size charge corrections, 24 runs: 2 to 5 s each on 4 vCPUs, summing to 66 s.", "Its runs, timed or not, include those on the perfect crystal, and the semilocal search for the defect's structures."]}}